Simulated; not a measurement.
{"formula": "KZnB3O6", "space_group": "P-1", "property": "elastic stiffness", "method": {"name": "r²SCAN, from the stresses under strains of about 1% with the atoms relaxed, at 0 K", "program": "dft", "known_error": "In our tests of r²SCAN on semiconductors and insulators without moments, the bulk modulus was typically 6% from the measured one (167 crystals), and the shear modulus 4%, mostly too high (57)."}, "notes": ["The constants are the independent ones, in Voigt's notation, with x along a and y in the plane of a and b.", "The first three moduli are a polycrystal's, as Hill's means of Reuss's and Voigt's bounds, and they give the sound speeds and the Debye temperature. The hydrostatic bulk modulus is a single crystal's, in the limit of zero pressure. The minimum conductivity is Cahill's estimate of what vibrations alone would carry in the same solid fully disordered, at high temperature, and isn't the crystal's.", "An elastically stable crystal can still have unstable vibrations.", "The remaining notes are on the crystal's structure and ground state.", "The gap in r²SCAN is typically 20 to 30% too narrow, by our tests."], "caution": "Some of these results are doubtful; see the notes after them.", "structure": {"cell": {"a": 6.737, "b": 6.927, "c": 7.058, "alpha": 63.16, "beta": 72.05, "gamma": 68.97}, "sites": [["K", "2i", 0.2413, 0.2049, 0.4212], ["Zn", "2i", 0.1733, 0.8522, 0.1284], ["B", "2i", 0.2033, 0.3165, 0.8331], ["B", "2i", 0.2555, 0.6805, 0.5662], ["B", "2i", 0.4039, 0.5055, 0.9057], ["O", "2i", 0.1292, 0.1389, 0.8815], ["O", "2i", 0.1761, 0.4931, 0.6342], ["O", "2i", 0.2198, 0.8513, 0.3798], ["O", "2i", 0.3032, 0.3276, 0.9675], ["O", "2i", 0.3585, 0.5832, 0.0841], ["O", "2i", 0.3617, 0.6862, 0.7013]], "relaxed_in": "r²SCAN", "starting_structure": "a measured one from the Crystallography Open Database"}, "values": {"bulk_modulus_GPa": 47.0, "shear_modulus_GPa": 25.7, "young_modulus_GPa": 65.1, "poisson_ratio": 0.27, "elastically_stable": true, "elastic_constants_GPa": {"C11": 82.4, "C12": 43.9, "C13": 44.0, "C22": 88.5, "C23": 46.4, "C33": 113, "C44": 27.8, "C55": 52.5, "C66": 36.9, "C14": 13.2, "C15": 34.4, "C16": 25.0, "C24": -7.0, "C25": 0.4, "C26": 21.2, "C34": -5.8, "C35": 36.8, "C36": 3.7, "C45": 15.1, "C46": -1.8, "C56": -4.2}, "density_g_per_cm3": 2.86, "hydrostatic_bulk_modulus_GPa": 32.5, "bulk_modulus_bounds_GPa": [32.5, 61.4], "shear_modulus_bounds_GPa": [17.9, 33.4], "universal_anisotropy_index": 5.2, "bulk_over_shear_modulus": 1.83, "young_moduli_along_x_y_z_GPa": [27.0, 43.8, 55.7], "linear_compressibilities_along_x_y_z_per_TPa": [21.8, 1.2, 7.66], "longitudinal_sound_speed_km_per_s": 5.32, "transverse_sound_speed_km_per_s": 2.99, "mean_sound_speed_km_per_s": 3.33, "debye_temperature_K": 430, "minimum_lattice_thermal_conductivity_W_per_m_K": 1.2}, "ground_state": {"method": "r²SCAN", "program": "dft", "energy_above_hull_meV_per_atom": 6, "magnetic_order": "none"}, "notes_on_the_results": {"notes": ["The crystal is so anisotropic that its polycrystal's moduli are only a rough guide."]}, "run_times": {"this_property": ["r²SCAN relaxation in a fixed cell for the elastic constants, 13 runs (22 atoms, 80 k-points): from 11 s (1 step) to 30 s (7 steps) on 16 vCPUs (AMD EPYC), summing to 5.3 min."]}}